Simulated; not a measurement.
{"formula": "Ca3Au4", "space_group": "R-3", "property": "plasma frequency and Fermi velocity", "method": {"name": "r²SCAN", "program": "The DFT code and BoltzTraP2 26.3.1", "known_error": "In our tests on 28 metals, its plasma frequencies missed the measured ones by 13% in the median and were mostly too high, most of all in the magnets Fe and FeSn, at 1.7 and 2.6 times the measured."}, "notes": ["BoltzTraP2 interpolated the bands from 2838 irreducible k-points. The sums over the Fermi surface are at 300 K, without spin–orbit coupling. The plasma frequency is Drude's, unscreened. All electrons are taken to have one mean free path λ, which isn't calculated. Correlations that make electrons heavier are left out."], "values": {"plasma_frequency_eV": 3.54, "rms_fermi_velocity_1e5_m_per_s": 5.53, "resistivity_times_mean_free_path_1e-16_ohm_m2": 22.8, "lowest_plasma_frequency_eV": 3.45, "highest_plasma_frequency_eV": 3.73, "resistivity_times_mean_free_path_along_best_axis_1e-16_ohm_m2": 20.3, "resistivity_times_mean_free_path_along_worst_axis_1e-16_ohm_m2": 24.4}, "structure": {"cell": {"a": 13.765, "c": 5.934}, "sites": [["Ca", "18f", 0.0456, 0.2089, 0.2375], ["Au", "3a", 0, 0, 0], ["Au", "3b", 0, 0, 0.5], ["Au", "18f", 0.0544, 0.444, 0.39]], "relaxed_in": "r²SCAN", "starting_structure": "a calculated one from the Materials Project"}, "ground_state": {"method": "r²SCAN", "program": "dft", "energy_above_hull_meV_per_atom": 2, "magnetic_order": "none"}, "notes_on_the_results": {"notes": ["The plasma frequency is 3.45 eV in the ab plane and 3.73 along c, with a root mean square of 3.54.", "The resistivity times λ is 24.4 × 10⁻¹⁶ Ω m² in the ab plane and 20.3 along c, with a harmonic mean of 22.8."]}, "run_times": {"this_property": ["r²SCAN single point with band energies, 13 runs (14 atoms, 135 k-points): from 14 s (bands at 58 k-points) to 76 s (bands at 709 k-points) on 16 vCPUs, summing to 10 min.", "BoltzTraP2, band interpolation and Boltzmann transport, 5 runs (14 atoms, 6 bands): from 3 s (154 irreducible k-points) to 34 s (2,838 irreducible k-points) on 4 vCPUs (AMD EPYC), summing to 51 s.", "Together these used 2.7 vCPU-hours."]}}